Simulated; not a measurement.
{"formula": "Mn2TiS4", "space_group": "Imma", "property": "phonon spectrum", "method": {"name": "harmonic phonons by finite displacements in r²SCAN", "program": "The DFT code for the forces and phonopy 4.13 for the interpolation, with our own scripts for the force constants and sums", "known_error": "In our tests on crystals that r²SCAN makes magnetic metals, the highest optical frequency at Γ, without any longitudinal shift, was typically 4% from the measured one and at worst 19% (12 crystals), but it gave a stable ferromagnet (hcp Co) a large imaginary mode in two programs."}, "notes": ["The force constants are from frozen waves at 5 distinct wavevectors, on a superlattice that is at least 14 Å across.", "The electrons are smeared by 0.15 eV, which weakens any anomaly that comes from the Fermi surface.", "The sums over the modes are given whether or not the crystal survives to each temperature, and leave out anharmonicity, thermal expansion, the electrons' part and the spins' part.", "The forces are those of its calculated ferrimagnetic order at 0 K.", "The k-points can move a metal's low modes far: in our tests a denser mesh raised one by half in one metal, and made a large imaginary one real in another.", "An instability that the Fermi surface causes between the calculated wavevectors could be missed, as could a weak one to a uniform strain.", "The Debye temperature is that of a Debye spectrum with the same mean frequency, and can lie far from the usual one, which rests on the sound waves.", "The dispersion's lines are in the reciprocal axes of the conventional cell, and run from Γ up to the wave that doubles the primitive cell. A point with * is interpolated, which is least sure for the lowest branches, and can make a real mode imaginary.", "Wavevectors q are in the reciprocal axes of the conventional cell.", "The remaining notes are on the crystal's structure and ground state.", "Without a U, r²SCAN can turn an insulating sulfide or selenide with moments into a metal, as r²SCAN did GaV₄S₈ in our tests, though most such metals had no gap in HSE06 either.", "r²SCAN can give a metal moments that are too large, or that the real one lacks, and can choose the wrong order."], "caution": "Some of these results are doubtful; see the notes after them.", "structure": {"cell": {"a": 7.146, "b": 7.213, "c": 10.526}, "sites": [["Mn", "4a", 0, 0, 0], ["Mn", "4e", 0, 0.25, 0.6155], ["Ti", "4c", 0.25, 0.25, 0.25], ["S", "8h", 0, 0.0156, 0.248], ["S", "8i", 0.2353, 0.25, 0.018]], "relaxed_in": "r²SCAN", "starting_structure": "a calculated one from the Alexandria database"}, "values": {"has_imaginary_modes": false, "highest_frequency_cm-1": 378, "optical_frequencies_at_gamma_cm-1": [77, 79, 82, 88, 101, 102, 105, 111, 118, 132, 135, 164, 169, 169, 186, 187, 193, 194, 216, 222, 225, 231, 233, 241, 248, 250, 252, 257, 271, 274, 277, 305, 312, 324, 331, 333, 339, 359, 363], "frequencies_at_zone_boundary_cm-1": {"q = (0, 1/2, 1/2)": [49, 49, 78, 83, 83, 86, 93, 104, 111, 116, 117, 141, 147, 162, 163, 166, 170, 171, 180, 196, 202, 211, 216, 219, 223, 233, 235, 239, 242, 252, 261, 264, 268, 279, 312, 312, 316, 324, 340, 342, 361, 378], "q = (1/2, 0, 1/2)": [58, 61, 74, 74, 77, 94, 94, 106, 108, 118, 126, 142, 154, 157, 168, 179, 179, 182, 191, 196, 203, 215, 218, 229, 229, 230, 233, 236, 237, 248, 254, 256, 263, 284, 305, 309, 311, 331, 337, 347, 359, 359], "q = (0, 0, 1)": [68, 68, 76, 80, 80, 100, 101, 102, 109, 112, 141, 142, 147, 150, 156, 163, 170, 190, 192, 196, 197, 210, 212, 215, 225, 228, 233, 251, 252, 254, 255, 258, 276, 286, 306, 314, 328, 333, 338, 342, 350, 367], "q = (1/2, 1/2, 0)": [72, 72, 80, 80, 93, 93, 103, 103, 116, 116, 139, 139, 142, 142, 166, 166, 186, 186, 192, 192, 207, 207, 222, 222, 233, 233, 237, 237, 241, 241, 254, 254, 274, 274, 312, 312, 324, 324, 338, 338, 356, 356]}, "dispersion_cm-1": {"(ζ, 0, 0)": {"ζ = 0": [0, 0, 0, 77, 79, 82, 88, 101, 103, 105, 111, 118, 132, 135, 164, 169, 169, 186, 187, 193, 194, 216, 222, 225, 231, 233, 241, 248, 250, 252, 257, 271, 274, 277, 305, 312, 324, 331, 333, 339, 359, 363], "ζ = 1/2*": [48, 72, 79, 80, 81, 90, 97, 102, 102, 119, 131, 135, 154, 155, 162, 183, 185, 186, 188, 193, 205, 209, 215, 228, 229, 232, 234, 236, 245, 248, 248, 263, 268, 278, 306, 308, 316, 322, 341, 343, 359, 359], "ζ = 1": [68, 68, 76, 80, 80, 100, 101, 102, 109, 112, 141, 142, 147, 150, 156, 163, 170, 190, 192, 196, 197, 210, 212, 215, 225, 228, 233, 251, 252, 254, 255, 258, 276, 286, 306, 314, 328, 333, 338, 342, 350, 367]}, "(0, ζ, 0)": {"ζ = 0": [0, 0, 0, 77, 79, 82, 88, 101, 103, 105, 111, 118, 132, 135, 164, 169, 169, 186, 187, 193, 194, 216, 222, 225, 231, 233, 241, 248, 250, 252, 257, 271, 274, 277, 305, 312, 324, 331, 333, 339, 359, 363], "ζ = 1/2*": [47, 72, 82, 83, 85, 86, 93, 108, 109, 115, 115, 120, 142, 160, 165, 167, 169, 183, 190, 195, 200, 209, 216, 221, 221, 233, 236, 236, 240, 254, 262, 263, 270, 279, 312, 315, 315, 323, 341, 352, 352, 376], "ζ = 1": [68, 68, 76, 80, 80, 100, 101, 102, 109, 112, 141, 142, 147, 150, 156, 163, 170, 190, 192, 196, 197, 210, 212, 215, 225, 228, 233, 251, 252, 254, 255, 258, 276, 286, 306, 314, 328, 333, 338, 342, 350, 367]}, "(0, 0, ζ)": {"ζ = 0": [0, 0, 0, 77, 79, 82, 88, 101, 103, 105, 111, 118, 132, 135, 164, 169, 169, 186, 187, 193, 194, 216, 222, 225, 231, 233, 241, 248, 250, 252, 257, 271, 274, 277, 305, 312, 324, 331, 333, 339, 359, 363], "ζ = 1/2*": [46, 47, 78, 79, 79, 82, 91, 101, 101, 106, 115, 131, 144, 146, 159, 168, 174, 177, 191, 195, 196, 215, 222, 225, 225, 236, 240, 242, 246, 249, 256, 267, 272, 279, 305, 321, 325, 330, 331, 341, 357, 367], "ζ = 1": [68, 68, 76, 80, 80, 100, 101, 102, 109, 112, 141, 142, 147, 150, 156, 163, 170, 190, 192, 196, 197, 210, 212, 215, 225, 228, 233, 251, 252, 254, 255, 258, 276, 286, 306, 314, 328, 333, 338, 342, 350, 367]}}, "density_of_states": {"bin_width_cm-1": 20, "percent_of_modes": [0, 1, 2, 5, 9, 8, 4, 5, 7, 8, 8, 10, 9, 5, 1, 6, 5, 5, 2]}, "mean_frequency_cm-1": 203, "mean_frequency_by_element_cm-1": {"Mn": 157, "Ti": 173, "S": 233}, "debye_temperature_of_the_mean_frequency_K": 389, "widest_gap_cm-1": 18, "branch_groups": [{"branches": 34, "range_cm-1": [0, 286], "kinetic_energy_percent": {"S": 51, "Mn": 33, "Ti": 16}}, {"branches": 8, "range_cm-1": [304, 378], "kinetic_energy_percent": {"S": 82, "Mn": 11}}], "zero_point_energy_meV_per_atom": 37.7, "vibrational_free_energy_meV_per_atom": {"50 K": 37, "100 K": 34, "200 K": 19, "298 K": -7, "600 K": -128, "1000 K": -347}, "vibrational_entropy_J_per_K_mol_atoms": {"50 K": 2.5, "100 K": 8.8, "200 K": 20.8, "298 K": 29.5, "600 K": 46.1, "1000 K": 58.7}, "isochoric_heat_capacity_J_per_K_mol_atoms": {"50 K": 5.4, "100 K": 13.3, "200 K": 20.6, "298 K": 22.8, "600 K": 24.4, "1000 K": 24.7}, "isochoric_specific_heat_at_298_K_J_per_g_K": 0.557, "mean_on_site_force_constant_N_per_m": {"Mn": 99, "Ti": 105, "S": 115}, "rms_displacement_along_one_axis_at_298_K_Å": {"Mn": 0.108, "Ti": 0.112, "S": 0.098}, "rms_displacement_along_one_axis_at_0_K_Å": {"Mn": 0.05, "Ti": 0.052, "S": 0.053}, "rms_displacement_by_axis_at_298_K_Å": {"Mn": {"a": 0.104, "b": 0.105, "c": 0.115}, "Ti": {"a": 0.115, "b": 0.117, "c": 0.105}, "S": {"a": 0.096, "b": 0.1, "c": 0.098}}}, "ground_state": {"method": "r²SCAN", "program": "dft", "energy_above_hull_meV_per_atom": 37, "magnetic_order": "ferrimagnetic"}, "notes_on_the_results": {"notes": ["The zone's boundary is listed only where a wave doubles the cell. The softest mode there has 42% of its kinetic energy on S, 32% on Mn and 26% on Ti. Mn moves furthest.", "It's calculated as a metal, without LO–TO splitting, so if the real crystal has a gap, the top of each band of modes may be too low."]}, "run_times": {"this_property": ["r²SCAN single point, 65 runs (spin-polarised): from 23 s (14 atoms, 6×6×6 k-mesh) to 6.6 min (28 atoms, 108 k-points) on 16 vCPUs (Intel Xeon), summing to 2.5 h.", "phonopy, phonon spectrum and thermal properties from given force constants (14 atoms): 2 s on 4 vCPUs (AMD EPYC).", "phonopy, phonon density of states from given force constants (14 atoms): 2 s on 4 vCPUs (AMD EPYC).", "phonopy, phonon dispersion from given force constants (14 atoms): 2 s on 4 vCPUs (AMD EPYC).", "Together these used 40 vCPU-hours."]}}